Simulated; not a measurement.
{"formula": "MgScGaO4", "space_group": "Imma", "property": "point defect", "of": {"defect": "Mg vacancy"}, "method": {"name": "HSE06 supercell at one k-point, with the atoms held where r²SCAN left them after a search in PBEsol, and corrected for its size", "program": "VASP 6.6.1, with our DFT code for the band gap and the permittivities, and pydefect 0.10.1 for the correction", "known_error": "This sort of defect wasn't checked systematically, but donors' levels deeper than 0.1 eV were 0.3 eV from measured ones on average, and anion vacancies' 0.5 eV; it binds localised holes less deeply than our study in r²SCAN, by up to 2 eV in the widest gaps."}, "notes": ["Charges from +4 to −2 were calculated, in a supercell of 84 atoms whose images lie 10.3 Å apart. There, at one mean-value k-point, away from Γ, VASP relaxed 54 defect structures with PBEsol, and then, with r²SCAN, the best at each charge that the defect held. A relaxation stops, often at its first step in the second functional, once it is predicted to gain under 4 meV more in the first or 8 meV in the second, and that gain is counted. One that runs out of steps may have up to 50 meV left. The size correction (after Kumagai and Oba) uses a static permittivity of 11.2 to 12.2 by axis.", "At a charge of 0 or above, the vacancy's holes can bond the anions around it in many ways. So further starting structures brought those anions together, or moved one towards the empty site. The most promising new structures, if any, were also relaxed in r²SCAN, and count where it finds them clearly lower. A still lower one isn't ruled out.", "Only the nearest neighbours are listed, so longer bonds may be left out.", "The remaining notes are on the crystal's structure and ground state.", "The gap in r²SCAN is typically 20 to 30% too narrow, by our tests."], "caution": "Some of these results are doubtful; see the notes after them.", "values": {"host_band_gap_eV": 4.78, "stable_charges": [2, 0, -1, -2], "further_charges_may_be_stable": true, "transition_levels": [{"charges": "+2/0", "above_valence_band_eV": 0.64, "below_conduction_band_eV": 4.14}, {"charges": "0/-1", "above_valence_band_eV": 1.47, "below_conduction_band_eV": 3.31}, {"charges": "-1/-2", "above_valence_band_eV": 1.5, "below_conduction_band_eV": 3.28}]}, "structure": {"cell": {"a": 5.943, "b": 6.068, "c": 8.454}, "sites": [["Mg", "4c", 0.25, 0.25, 0.25], ["Sc", "4a", 0, 0, 0], ["Ga", "4e", 0, 0.25, 0.6293], ["O", "8h", 0, 0.007, 0.2468], ["O", "8i", 0.2435, 0.25, 0.0031]], "relaxed_in": "r²SCAN", "starting_structure": "a calculated one from the Alexandria database"}, "ground_state": {"method": "r²SCAN", "program": "our DFT code", "energy_above_hull_meV_per_atom": 36, "magnetic_order": "none"}, "notes_on_the_results": {"notes": ["VASP then ran HSE06 on five of the defect's structures and on the perfect cell, with the atoms held. Those are the states that were stable in r²SCAN or might become so, and the hybrid hasn't tested any other charge. The valence-band top is the perfect cell's highest level, moved by r²SCAN's step from its k-point to the true top, and the gap of 4.8 eV is HSE06's by our DFT code.", "As the Fermi level rises through the gap, the defect's charge goes from +2 to 0, then −1, then −2. (+2/0) lies 0.64 eV above the valence-band top and 4.14 eV below the conduction-band bottom. It takes more than one electron at once, and there the charge +1 lies at most 0.64 eV higher (which is what a free hole adds to the charge of 0), so the size of any negative U isn't known. (0/−1) lies 1.47 eV above the valence-band top and 3.31 eV below the conduction-band bottom. (−1/−2) lies 1.50 eV above the valence-band top and 3.28 eV below the conduction-band bottom.", "Counting from the valence-band top, the study from r²SCAN's energies, in the same gap, has (+2/0) at 0.59 eV; (0/−1) unsettled at 0.68 eV; (−1/−2) at 1.99 eV. That study's energy at a charge of −1 isn't plain r²SCAN's, whose self-interaction tends to spread a carrier. The trapped hole's energy is taken from its orbital, as calculated in the same structure without that carrier.", "At a charge of −2, its 6 nearest O (at first 2.09 Å away) move about 0.15 Å outwards. At a charge of −1, with one unpaired electron and 80% of the atoms' spin on one O, its 6 nearest O (at first 2.09 Å away) move about 0.15 Å outwards. At a charge of 0, its 6 nearest O (at first 2.09 Å away) move by up to 0.2 Å outwards and 0.1 Å inwards, and two O have formed a bond of 1.50 Å. At a charge of +2, one O atom nearby moves 1.9 Å, into the empty site, and then has 2 O at 1.44 to 1.55 Å.", "At a charge of +2, HSE06 leaves a force of 1.4 eV/Å, net of any in the perfect cell, on an atom, so that state might gain up to some tenths of an eV by relaxing. With self-interaction taken out, the study in r²SCAN traps a hole 1.99 eV from the valence-band top, at a charge of −1. Methods can differ by half an eV or more on such a carrier, even on one structure.", "The charge −1 is stable by only 0.02 eV, which is within this method's error, so it may not be stable at all. In the study in r²SCAN, the last hole at a charge of +2 is bound hardly more deeply, if at all, than one that traps itself in the perfect crystal, which gains 0.59 eV with its self-interaction avoided. So it may belong or pass to the host, and that charge may not be stable. HSE06 often makes so wide a gap too narrow, by a few tenths of an eV or, in the widest, by over 2 eV, so levels may lie further from one edge or both than is given, and one just inside the true gap may be missed."]}, "run_times": {"this_property": ["Our DFT code, r²SCAN single point (14 atoms, 4×4×4 k-mesh): 8 s on 4 vCPUs (Intel Xeon).", "Our DFT code, HSE06 single point with band energies (14 atoms, 45 k-points, bands at 2 k-points): 18 s on 16 vCPUs (AMD EPYC).", "Our DFT code, r²SCAN single point with band energies (14 atoms, 5×5×5 k-mesh, bands at 4 k-points): 10 s on 4 vCPUs (Intel Xeon).", "Our DFT code, r²SCAN DFPT Γ-point phonons, permittivity and Born charges with their ground state (14 atoms, 4×4×4 k-mesh, further k-points of its own for the field's response): 21 s on 16 vCPUs (AMD EPYC).", "pydefect, finite-size charge corrections, 63 runs: 1 to 5 s each on 4 vCPUs, summing to 2.3 min.", "Its runs, timed or not, include those on the perfect crystal, and the semilocal search for the defect's structures."]}}